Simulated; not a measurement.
{"formula": "Rh5Ge2Si", "space_group": "Pbam", "property": "optical response and colour of a metal", "method": {"name": "r²SCAN", "program": "dft", "known_error": "In our tests on 21 metals, its reflectance near 633 nm missed the measured one by 4 percentage points in the median, but by 19 to 28 in copper, TiN and AuAl₂, and in an earlier test by 38 in VN."}, "notes": ["The spectrum is that of independent particles, without local fields or spin–orbit coupling. The free electrons' damping isn't calculated, but taken as 0.1 eV. The transitions between bands are smeared by 0.1 eV, and their lifetimes, which would smooth peaks and dips, are left out.", "A reflectance is a flat surface's at normal incidence, and the colour is that of its mirror reflection in daylight. They and ε are means over polarisations. The film is free-standing and has that mean ε, and the sunlight is AM1.5G. The sphere is far smaller than the wavelength, and a value for a range is a mean over photon energy.", "The lowest plasmon is taken as the first energy at which ε₁ rises through zero with an ε₂ under 2, or under 5 if that zero is sharp. The strongest peak of energy loss can lie far higher. Over 8 eV ε₁ often grazes zero, so the plasmon can be many eV wide, and another zero could have counted. Its energy hasn't been tested against measurement."], "values": {"unscreened_plasma_energy_of_free_electrons_eV": 2.71, "least_unscreened_plasma_energy_over_polarisations_eV": 2.18, "polarisation_of_plasmon_and_onset": "along c", "lowest_plasmon_eV": 20.86, "interband_onset_eV": null, "reflectance_percent": {"450 nm": 52, "550 nm": 57, "633 nm": 58, "650 nm": 58}, "permittivity_at_633_nm": {"ε1": 0.56, "ε2": 27}, "interband_ε2": {"0.5 eV": 60, "0.75 eV": 39, "1 eV": 34, "1.25 eV": 32, "1.5 eV": 28, "2 eV": 27, "3 eV": 13, "5 eV": 8.4}, "colour_CIELAB": {"L*": 80, "a*": 0, "b*": 4, "C*": 4}, "sunlight_absorbed_by_an_opaque_piece_percent": 43, "daylight_through_a_10_nm_film_percent": 20, "width_of_hyperbolic_range_eV": 0.0, "absorption_of_a_small_sphere_in_water_um2_per_um3": {"400 to 700 nm": 14, "700 to 1350 nm": 4.1}, "mean_interband_ε2_from_800_to_2500_nm": 37}, "structure": {"cell": {"a": 5.452, "b": 10.336, "c": 3.92}, "sites": [["Rh", "2a", 0, 0, 0], ["Rh", "4g", 0.1527, 0.2877, 0], ["Rh", "4h", 0.1631, 0.6041, 0.5], ["Ge", "4h", 0.0952, 0.8454, 0.5], ["Si", "2c", 0, 0.5, 0]], "relaxed_in": "r²SCAN", "starting_structure": "a calculated one from the Alexandria database"}, "ground_state": {"method": "r²SCAN", "program": "dft", "energy_above_hull_meV_per_atom": 19, "magnetic_order": "none"}, "notes_on_the_results": {"notes": ["The free electrons' plasma energy is 2.71 eV (2.8 along a, 2.2 along b and 3.0 along c). The plasmon is given for light polarised along c, where the crystal conducts best. That polarisation's ε₁ first rises through zero at 0.68 eV, but with an ε₂ of 43 that is too damped to count as a plasmon. The lowest zero that is sharp, or has little loss, is the plasmon at 20.86 eV.", "For light polarised along c, the ε₂ of the transitions between bands is already over 1 at 0.3 eV, the lowest energy that is looked at, so no onset is given. A clear window, in which it stays under 1 just above the plasmon, is looked for only where the plasmon lies under 5 eV.", "At 633 nm, by axis, ε is 4.4 + 21i along a, −1.8 + 31i along b and −0.88 + 30i along c. Depending on the polarisation, it reflects 52% along a, 61% along b and 60% along c, a contrast of 9 points.", "The absorption of a small sphere of it in water has no strong, clear peak between 0.5 and 5 eV, but rises to 40 μm² per μm³ by 5 eV. The sphere's plasmon needs ε₁ near −3.5 and a small ε₂.", "From 0.33 eV to 0.91 eV, ε₁ is negative for one polarisation and positive for another, and that is the widest of several such stretches. But to count as hyperbolic it has to be larger in size than ε₂ in both, and no such range is 0.05 eV wide. Within that stretch it comes nearest at 0.45 eV, where ε is −16 + 88i along a, 16 + 62i along b and −18 + 66i along c."]}, "run_times": {"this_property": ["r²SCAN single point with independent-particle optics (16 atoms, 288 k-points, 144-point k-mesh for the optics, 238 bands, k·p interpolation between the k-points): 4.3 min on 4 vCPUs (AMD EPYC)."]}}